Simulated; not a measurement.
{"formula": "RbDy2Cl7", "space_group": "Pnma", "property": "band gap under pressure", "method": {"name": "r²SCAN+rVV10, from cells of slightly less and more volume with the shape and atoms relaxed, at 0 K", "program": "our DFT code", "known_error": "In our tests of r²SCAN on nine mostly stiff crystals without moments, the gap's dE/d ln V was on average 1.0 eV from the measured one and its dE/dP 7 meV per GPa, though a soft crystal's error per GPa can be many times that; none of those tests used our PAW files with 4f in the core."}, "notes": ["With 4f held in the core, the band edges are those of the other electrons, and the real crystal may have a 4f level between them.", "The remaining notes are on the crystal's structure and ground state.", "Dy is calculated as trivalent, with its 4f electrons held in the core, so their moment and levels are left out. Its PAW file is pslibrary's, regenerated with an added f projector that was set by agreement with VASP.", "The gap in r²SCAN+rVV10 is usually too narrow, but the 4f levels that are left out, above all Pr's and Tb's, can really lie inside a wide gap, and make the real one narrower still."], "caution": "Some of these results are doubtful; see the notes after them.", "values": {"gap_slope_with_pressure_meV_per_GPa": -54.3, "gap_slope_with_log_volume_eV": 1.09, "least_direct_gap_slope_with_log_volume_eV": null, "hydrostatic_bulk_modulus_GPa": 20.0}, "structure": {"cell": {"a": 12.595, "b": 6.89, "c": 12.582}, "sites": [["Rb", "4c", 0.0488, 0.25, 0.1914], ["Dy", "4c", 0.2339, 0.25, 0.5366], ["Dy", "4c", 0.2496, 0.25, 0.8391], ["Cl", "4c", 0.3992, 0.25, 0.684], ["Cl", "8d", 0.1137, 0.0096, 0.4177], ["Cl", "8d", 0.1285, 0.0095, 0.9575], ["Cl", "8d", 0.1722, 0.0038, 0.6901]], "relaxed_in": "r²SCAN+rVV10", "starting_structure": "a measured one from the Crystallography Open Database"}, "ground_state": {"method": "r²SCAN+rVV10", "program": "our DFT code", "energy_above_hull_meV_per_atom": 0, "band_gap_eV": 4.91, "magnetic_order_without_4f_moments": "none"}, "notes_on_the_results": {"notes": ["With 2% less and more volume (steps of 0.02 in ln V), and the shape and atoms relaxed, the pressure changes by +0.44 and −0.36 GPa, which is a bulk modulus of 20.0 GPa. Each 1% of volume changes a by 0.72%, b by 0.20% and c by 0.08%.", "The r²SCAN+rVV10 gap changes by −23 meV when squeezed and by +21 meV when stretched, so dE/d ln V is 1.09 eV and dE/dP is −54.3 meV per GPa.", "The least direct gap changes by −37 meV when squeezed and by +23 meV when stretched. Those make no single slope. The squeezed side alone gives a dE/d ln V of 1.85 eV and the stretched side 1.14, and neither counts as a result."]}, "run_times": {"this_property": ["Our DFT code, r²SCAN+rVV10 relaxation in a fixed cell, 6 runs (40 atoms, 54 k-points): from 28 s (3 steps) to 2.2 min (4 steps) on 16 vCPUs, summing to 6.9 min.", "Our DFT code, r²SCAN+rVV10 single point with band energies, 3 runs (40 atoms, 8 k-points, bands at 20 k-points): 17 to 21 s each on 16 vCPUs (AMD EPYC), summing to 55 s.", "Together these used 2.1 vCPU-hours."]}}